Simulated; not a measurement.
{"material": "amorphous Si₅₃Zn₁₈B₁₆Al₁₃ oxide", "nominal_atomic_percent": {"Al": 4.86, "B": 5.98, "O": 62.62, "Si": 19.81, "Zn": 6.73}, "how_its_cells_were_made": "The learned potential PET-MAD-S 1.6 cooled 6 melts of about 99 atoms (starting temperature 3800 to 4400 K) at 110 to 120 K/ps, with its pressure corrected to DFT's, to 45% of their starting temperature, and then to 300 K in a few ps. VASP, in r²SCAN+rVV10 without spin, then relaxed each glass's atoms and volume at 0 K. Springs kept the hot anions from pairing. So fast a quench leaves more disorder than a real glass has, and the composition may really crystallise or unmix.", "caution": "Some of these results are doubtful; see the notes after them.", "cells": 6, "density": {"method": "The volume that VASP's r²SCAN+rVV10 gave after the learned potential's quench.", "known_error": "It was 4% from the measured density (root mean square) in 45 oxide glasses and dense films.", "g_per_cm3": 2.63}, "thermal_conductivity": {"method": "Calculated by the harmonic theory of Allen and Feldman, in r²SCAN+rVV10 without spin, by our plane-wave PAW DFT code. That relaxed each cell's atoms again at its volume, to 0.003 eV/Å, and found its force constants by perturbation theory, at 500 eV and Γ. They were interpolated to 4×4×4 wavevectors, with the long-ranged forces of the Born charges. A mode's diffusivity sums its couplings to the others by the heat flux, and we gave that sum's delta function a Gaussian's standard deviation of 1.5 meV, which is four spacings of the lower half of the modes. The modes have Bose–Einstein statistics, and the structure is frozen at every temperature. Anharmonicity, the long free paths of sound waves, any electrons' heat and a film's interfaces are left out.", "known_error": "It usually reads low, and it failed its check on films. For about 55 bulk oxide glasses at room temperature, it gave a median 0.8 of the measured value, and 0.65 to 1.1 for eight in ten. About a quarter of those were measured as diffusivities, which we multiplied by our own heat capacities. For 19 oxide and nitride films the median was 0.8 too, but that range was 0.5 to 1.6, and it predicted the changes between one laboratory's films no better than assuming none. In–Zn and In–Ga–Zn oxides read 0.45 to 0.75, and no oxide of Hf or Zr could be checked. Other temperatures are nearly unchecked, and the cold values can be much lower still, as Si₃N₄'s was at 100 K.", "numerical_tests": "In tests on three to fourteen oxide cells each, other k-points, a higher cutoff or HSE06 moved the value at 300 K by under 2%. Twice the atoms moved Al₂O₃'s by 2%, and SiO₂'s by −1 ± 8%. VASP's force constants, with our own sum, agreed within 3% in two cells.", "at_300_k_w_per_m_k": 0.741, "its_standard_error_over_the_cells": 0.01, "by_cell_at_300_k_w_per_m_k": {"1": 0.729, "2": 0.696, "3": 0.733, "4": 0.753, "5": 0.787, "6": 0.751}, "thermal_diffusivity_at_300_k_mm2_per_s": 0.405, "by_temperature_w_per_m_k": {"100 K": 0.39, "150 K": 0.526, "200 K": 0.621, "250 K": 0.69, "300 K": 0.741, "400 K": 0.812, "500 K": 0.857, "600 K": 0.886}}, "minimum_thermal_conductivity": {"method": "Cahill and Pohl's formula, for comparison, with the speeds of sound from Voigt's averages of VASP's r²SCAN+rVV10 elastic constants. For those a learned potential proposed how the ions follow a strain.", "known_error": "For about 75 oxides and nitrides, the value at 300 K was a median 1.0 times the measured one, and 0.7 to 1.6 for eight in ten. Such cells' Young's moduli average about a fifth under the measured ones, so the speeds are probably a tenth low.", "longitudinal_and_transverse_speeds_km_per_s": [5.19, 2.99], "at_300_k_w_per_m_k": 0.96, "at_high_temperature_w_per_m_k": 1.1}, "thermodynamics": {"method": "Our harmonic sums over the same r²SCAN+rVV10 modes of our DFT code, at constant volume.", "known_error": "They weren't checked against measurements. They leave out anharmonicity, expansion, the glass transition and the configurational entropy.", "heat_capacity_j_per_g_k": {"100 K": 0.27, "150 K": 0.407, "200 K": 0.521, "250 K": 0.617, "300 K": 0.697, "400 K": 0.818, "500 K": 0.9, "600 K": 0.956}, "vibrational_entropy_at_300_k_j_per_k_and_mole_of_atoms": 15.5, "zero_point_energy_mev_per_atom": 100.0}, "vibrations": {"method": "Our sums over the same harmonic r²SCAN+rVV10 modes and Allen–Feldman diffusivities of our DFT code, with the cells pooled. A participation ratio is 1 where all atoms share a mode's energy equally.", "known_error": "They weren't checked against measurements. In four cells of various glasses, VASP's wavenumbers agreed within about 5 cm⁻¹ (root mean square). So small a cell describes the lowest band poorly, and overstates a localised mode's participation ratio.", "columns": ["per cent of the modes", "their mean diffusivity in mm²/s", "per cent of the conductivity at 300 K", "their mean participation ratio at Γ", "per cent of the infrared intensity at Γ, by the Born charges of every cell"], "by_wavenumber_per_cm": {"0 to 100": [7.8, 0.699, 21.8, 0.3, 0.3], "100 to 200": [13.0, 0.552, 27.8, 0.38, 1.0], "200 to 300": [12.1, 0.435, 18.9, 0.44, 1.6], "300 to 400": [11.6, 0.356, 13.2, 0.45, 4.6], "400 to 500": [10.5, 0.264, 7.7, 0.39, 7.5], "500 to 600": [6.9, 0.213, 3.5, 0.31, 4.4], "600 to 700": [6.7, 0.219, 2.8, 0.27, 4.9], "700 to 800": [6.5, 0.212, 2.1, 0.26, 7.0], "800 to 900": [4.1, 0.103, 0.5, 0.15, 5.7], "900 to 1000": [4.8, 0.092, 0.4, 0.11, 12.6], "1000 to 1100": [6.7, 0.168, 0.7, 0.15, 21.7], "1100 to 1200": [4.9, 0.211, 0.5, 0.13, 11.8], "1200 to 1300": [1.8, 0.124, 0.1, 0.06, 5.7], "1300 to 1400": [1.0, 0.116, 0.0, 0.04, 3.9], "1400 to 1500": [1.1, 0.117, 0.0, 0.04, 5.1], "1500 to 1600": [0.3, 0.047, 0.0, 0.03, 1.3], "1600 to 1700": [0.1, 0.012, 0.0, 0.02, 0.2], "2000 to 2100": [0.1, 0.021, 0.0, 0.02, 0.6]}}, "dielectric_response": {"method": "Perturbation theory in r²SCAN+rVV10 by our DFT code, on a shifted 2×2×2 mesh, with the ions' part from the harmonic modes at Γ. One soft mode can dominate that part in a cell, so these are medians over every cell.", "known_error": "These weren't themselves checked against measurements. In 356 oxide cells both constants were a median 2% above those of a method in VASP, whose static constant erred by about 25% against measured oxides. That one was 1.6 to 1.8 times too high for five of nine films with much La or Zr, and only 0.4 to 0.6 of the four highest measured constants, those of Nb₂O₅, SrTa₂O₆, LaLuO₃ and a bismuth borate.", "electronic_dielectric_constant": 2.36, "static_dielectric_constant": 5.3, "mean_born_charges_e": {"Al": 2.71, "B": 2.14, "O": -1.64, "Si": 3.18, "Zn": 2.01}}, "notes_on_the_results": {"caution": ["In these cells, as last relaxed in r²SCAN+rVV10 by our DFT code, boron has only two neighbours within 2 Å at 2 of 35 sites. The learned potential's fast quench often leaves such atoms, which a real glass needn't have. In r²SCAN+rVV10, cells with them typically have a harmonic mode at 1,800 to 2,100 cm⁻¹, which cells without them lack."]}, "run_times": ["r²SCAN+rVV10 relaxation, perturbation theory with a field and Allen–Feldman sums in our DFT code, 6 runs (99 atoms): 393 to 472 s each on 16 vCPUs (AMD EPYC)."]}